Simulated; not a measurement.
{"formula": "Ca2Al2O5", "space_group": "Fmmm", "property": "point defect", "of": {"defect": "Cl on O's site", "site": ["O", "16n", 0.2185, 0, 0.1082]}, "method": {"name": "r²SCAN supercell at one k-point, searched from several starting structures in PBEsol, corrected for its size, and set against HSE06's band edges", "program": "VASP 6.6.1, with our DFT code for the band edges and the permittivity, and pydefect 0.10.1 for the correction"}, "notes": ["The remaining notes are on the crystal's structure and ground state.", "The crystal lies 28 meV per atom above another structure of this formula, a measured one (COD 9002389) in space group Ima2.", "The gap in r²SCAN is typically 20 to 30% too narrow, by our tests."], "caution": "Some of these results are doubtful; see the notes after them.", "values": {"host_band_gap_eV": 5.16, "stable_charges": [1, -1], "further_charges_may_be_stable": true, "transition_levels": [{"charges": "+1/-1", "above_valence_band_eV": 4.79, "below_conduction_band_eV": 0.37}], "formation_energy_with_fermi_level_at_valence_band_top_eV": {"+1": -0.35, "-1": 9.23}, "formation_energy_with_fermi_level_in_mid_gap_eV": 2.23, "growth_for_these_energies": {"favours_the_defect": "most", "chemical_potentials_from_elements_at_0_K_eV": {"Cl": -4.57, "O": -5.54}, "in_equilibrium_with": ["the phases into which the crystal would decompose, in its place", "solid CaO from the Materials Project", "solid Ca₅Al₆O₁₄ from the Materials Project", "solid Ca₆Al₇O₁₆ from the Materials Project", "solid Ca₆Al₇O₁₆Cl from the Materials Project"]}}, "structure": {"cell": {"a": 7.439, "b": 7.616, "c": 14.447}, "sites": [["Ca", "16m", 0, 0.227, 0.1437], ["Al", "8d", 0.25, 0, 0.25], ["Al", "8g", 0.3232, 0, 0], ["O", "8f", 0.25, 0.25, 0.25], ["O", "8h", 0, 0.3356, 0], ["O", "8i", 0, 0, 0.2619], ["O", "16n", 0.2185, 0, 0.1082]], "relaxed_in": "r²SCAN", "starting_structure": "a calculated one from the Alexandria database"}, "ground_state": {"method": "r²SCAN", "program": "our DFT code", "energy_above_hull_meV_per_atom": 28, "magnetic_order": "none"}, "notes_on_the_results": {"notes": ["Charges from +1 to −1 were calculated, in a supercell of 90 atoms whose images lie 11.0 Å apart. There, at one mean-value k-point, away from Γ, VASP relaxed 13 defect structures with PBEsol, and then, with r²SCAN, the best at each charge that the defect held. A relaxation stops, often at its first step in the second functional, once it is predicted to gain under 4 meV more in the first or 8 meV in the second, and that gain is counted. One that runs out of steps may have up to 50 meV left. The size correction (after Kumagai and Oba) uses a static permittivity of 9.8 to 11.7 by axis. Of three sites it is on the one that is lowest at a charge of +1, by 0.92 and 1.27 eV in PBEsol. Its other charges were started only there, and on another site its levels may differ. Of the four sites that O has, only three were calculated.", "Aligned by the mean electrostatic potential, HSE06's valence-band top lies 0.80 eV below r²SCAN's, and its conduction-band bottom 0.19 eV above r²SCAN's, whose gap is 4.16 eV with the supercell's settings. Unless it is said below, a deep level stays put while those edges move, so its depth changes by that edge's shift.", "The level (+1/−1) is where those two charges cross, but the charge 0 may be stable between them, since the search for a trapped electron found only one that has at most a quarter of its orbital on any one atom, and whose depth this method can't give. Such a carrier can still be a small polaron that one atom shares with its neighbours. By r²SCAN or r²SCAN+rVV10, with the self-interaction taken out, most that we examined had over two thirds of their orbital on seven atoms. The charge of −1 may not be stable at all, since the state at a charge of 0 may lie lower.", "At a charge of +1, it has 1 Al at 2.10 Å and 2 Ca at 2.63 Å, where O had 2 Al at 1.75 to 2.06 Å and 2 Ca at 2.43 Å (of which 1 Al is now 2.63 Å away), and lies 0.3 Å off the site. At a charge of −1, it has 2 Al at 2.21 to 2.53 Å and 3 Ca at 2.53 to 2.92 Å, where O had 2 Al at 1.75 to 2.06 Å and 3 Ca at 2.43 to 3.00 Å, and lies 0.3 Å off the site, and one Al atom has moved 0.7 Å away from the defect's site.", "These energies put the crystal 26 meV per atom above its competing phases of other formulas, which is within the functional's error, so it is taken as level with them, which narrows the chemical potentials' range or fixes them.", "These further numbers aren't settled. A state at a charge of 0 isn't counted, since a carrier might trap itself more deeply. If it is counted, then by r²SCAN's own states, at +1, 0 and −1, the metastable (+1/0) lies 0.31 eV below the conduction-band bottom. At a charge of 0 the search for a trapped electron found one that is bound by 0.81 eV, but only 18% of it lies on its leading atom. The distortion that traps the electron costs 1.93 eV, so that its light would peak at 2.41 eV.", "Cl₂ and O₂ are taken as no richer than at 1000 K and 1 bar, and all else is at 0 K. With the Fermi level less than 0.35 eV above the valence-band top its energy is below zero, so it would form until it had pushed the Fermi level back.", "Only the nearest neighbours are listed, so longer bonds may be left out. HSE06 often makes so wide a gap too narrow, by a few tenths of an eV or, in the widest, by over 2 eV, so levels may lie further from one edge or both than is given, and one just inside the true gap may be missed. The edges' error also passes into the formation energies of charged states, and of those with a shallow or localised carrier."], "on_the_method": {"known_error": "Twenty donors' levels were 0.15 eV from measured ones on average, but the seven deeper than 0.1 eV were 0.4 off and the worst 1.4; formation energies were 0.5 eV off for Schottky and Frenkel pairs, nearly all in halides, and a like calculation of neutral oxygen vacancies was 0.8 eV off."}}, "run_times": {"this_property": ["Our DFT code, r²SCAN single point (18 atoms, 45 k-points): 8 s on 4 vCPUs (AMD EPYC).", "Our DFT code, HSE06 single point (18 atoms, 32 k-points): 25 s on 16 vCPUs (AMD EPYC).", "Our DFT code, r²SCAN single point with band energies (18 atoms, 96 k-points, bands at 4 k-points): 15 s on 4 vCPUs (AMD EPYC).", "Our DFT code, r²SCAN DFPT Γ-point phonons, permittivity and Born charges with their ground state (18 atoms, 45 k-points, further k-points of its own for the field's response): 24 s on 16 vCPUs (AMD EPYC).", "pydefect, finite-size charge corrections, 16 runs: 2 to 3 s each on 4 vCPUs, summing to 40 s.", "Its runs, timed or not, include those on the perfect crystal, and any on an element, but not those behind its hull of competing phases."]}}